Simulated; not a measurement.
{"material": "amorphous As₄₉Te₄₀Se₁₁", "nominal_atomic_percent": {"As": 49.0, "Se": 11.0, "Te": 40.0}, "how_its_cells_were_made": "A learned potential (a NEP) cooled 6 melts of about 100 atoms (starting temperature 1200 K) at 0.7 K/ps, under 0.3 GPa, and another, PET-MAD, annealed them. VASP, in r²SCAN+rVV10 without spin, then relaxed each glass's atoms and volume at 0 K. The melts were cooled under a load, which was chosen to bring six trial glasses near their measured densities. So fast a quench leaves more disorder than a real glass has, and the composition may really crystallise or unmix.", "cell": "Number 5 of 6. One cell's values scatter about the glass's.", "atoms_in_the_cell": {"As": 48, "Se": 11, "Te": 39}, "structure": {"method": "A learned potential's quench, last relaxed in r²SCAN+rVV10 by our DFT code.", "cubic_cell_side_angstrom": 14.483, "positions_angstrom": {"As": [[4.24, 13.05, 12.61], [14.0, 11.72, 7.05], [2.18, 14.43, 5.08], [7.53, 8.72, 5.83], [10.17, 3.11, 11.5], [3.68, 2.72, 13.42], [3.24, 7.23, 4.68], [0.2, 14.37, 2.18], [7.13, 0.42, 13.48], [8.11, 3.18, 8.35], [3.74, 10.57, 12.48], [0.2, 4.39, 13.35], [5.17, 7.93, 8.01], [9.61, 0.28, 13.82], [6.16, 1.62, 7.96], [1.47, 6.25, 12.21], [4.03, 10.39, 10.06], [4.38, 13.44, 10.16], [10.08, 0.64, 11.36], [8.01, 14.29, 4.6], [5.34, 5.77, 0.67], [1.57, 5.87, 5.95], [10.32, 13.6, 5.25], [5.22, 8.13, 14.23], [14.11, 7.11, 10.75], [10.74, 9.8, 11.47], [1.87, 3.5, 0.48], [8.49, 0.32, 2.19], [8.05, 8.79, 3.34], [1.26, 10.04, 12.56], [11.46, 12.55, 9.34], [12.11, 6.11, 11.8], [7.82, 3.51, 10.8], [7.39, 13.99, 7.42], [1.91, 13.75, 10.15], [6.23, 0.03, 1.3], [8.01, 6.33, 6.33], [12.87, 12.79, 11.35], [13.62, 0.08, 4.43], [12.71, 3.62, 2.22], [0.16, 5.54, 8.88], [1.77, 11.31, 9.63], [14.16, 3.49, 4.23], [4.26, 9.36, 1.83], [14.15, 5.93, 4.32], [12.11, 8.9, 5.21], [7.47, 5.36, 4.12], [7.84, 2.67, 2.68]], "Se": [[12.46, 0.63, 11.82], [7.84, 2.19, 5.05], [9.51, 11.65, 3.85], [11.39, 0.46, 3.59], [1.54, 8.02, 13.89], [13.07, 13.77, 8.02], [2.32, 0.88, 2.78], [5.56, 2.32, 1.89], [3.77, 8.93, 6.31], [6.21, 7.24, 3.3], [11.23, 11.79, 12.86]], "Te": [[6.29, 10.74, 2.76], [12.03, 8.37, 13.21], [13.3, 1.56, 0.72], [8.04, 6.15, 10.88], [9.51, 9.68, 7.27], [4.73, 5.01, 12.71], [0.72, 11.26, 0.33], [2.78, 5.67, 1.64], [9.69, 6.01, 2.82], [6.86, 12.34, 13.05], [3.29, 11.75, 1.16], [1.65, 9.04, 3.64], [13.41, 3.35, 9.6], [5.53, 12.26, 6.74], [11.08, 11.37, 1.89], [7.67, 12.92, 9.86], [12.57, 10.1, 9.51], [5.53, 1.32, 10.52], [10.13, 1.45, 8.19], [8.67, 6.04, 0.21], [11.95, 6.29, 5.76], [7.51, 10.27, 9.15], [13.48, 5.74, 0.86], [1.33, 14.33, 12.73], [12.13, 3.01, 7.14], [13.61, 11.96, 4.46], [2.1, 12.16, 7.17], [0.2, 8.91, 6.05], [3.38, 7.75, 9.94], [5.54, 5.5, 7.12], [4.56, 13.45, 4.49], [10.49, 6.76, 9.8], [9.92, 2.87, 14.15], [2.61, 4.68, 9.32], [7.81, 8.68, 14.44], [12.19, 8.86, 2.58], [1.92, 2.41, 11.4], [2.38, 1.99, 6.78], [2.41, 3.72, 4.55]]}}, "density": {"method": "The volume that VASP's r²SCAN+rVV10 gave after the learned potential's quench.", "known_error": "It was about 4% under the measured density in 32 chalcogenide glasses and films.", "g_per_cm3": 5.16}, "thermal_conductivity": {"method": "Calculated by the harmonic theory of Allen and Feldman, in r²SCAN+rVV10 without spin, by our plane-wave PAW DFT code. That relaxed the cell's atoms again at its volume, to 0.003 eV/Å, and found its force constants by perturbation theory, at 300 eV and Γ. They were interpolated to 4×4×4 wavevectors, with the long-ranged forces of the Born charges. A mode's diffusivity sums its couplings to the others by the heat flux, and we gave that sum's delta function a Gaussian's standard deviation of 0.34 meV, which is four spacings of the lower half of the modes. The modes have Bose–Einstein statistics, and the structure is frozen at every temperature. Anharmonicity, the long free paths of sound waves, any electrons' heat and a film's interfaces are left out.", "known_error": "It usually reads low, and it failed its check on changes. For about 35 chalcogenide glasses and films at room temperature, it gave a median of about 0.75 of the measured value, and 0.6 to 1.15 for eight in ten. Most bulk selenides read about 0.7, as did Ge₂Sb₂Te₅, the best-measured film, while one laboratory's films and two Te-rich glasses mostly read high. It followed the changes among bulk Ge–Ga–Se glasses, but among like tellurides it did worse than assuming none. Other temperatures are unchecked, and many such glasses soften or crystallise below 600 K.", "at_300_k_w_per_m_k": 0.128, "along_x_y_and_z_at_300_k_w_per_m_k": [0.116, 0.143, 0.127], "by_temperature_w_per_m_k": {"100 K": 0.12, "150 K": 0.125, "200 K": 0.127, "250 K": 0.128, "300 K": 0.128, "400 K": 0.129, "500 K": 0.129, "600 K": 0.129}}, "dielectric_response": {"method": "Perturbation theory in r²SCAN+rVV10 by our DFT code, on one shifted k-point, with the ions' part from the harmonic modes at Γ. One soft mode can dominate that part in a cell.", "known_error": "These weren't checked against measurements, and defect levels in a quenched cell's gap can inflate them. In 99 chalcogenide cells the electronic constant was a median 6% above that of a method in VASP, and the static one 9%. In this cell, the program warned that the k-points may be too few for this response.", "electronic_dielectric_constant": 14.4, "static_dielectric_constant": 21.6, "mean_born_charges_e": {"As": 0.76, "Se": -1.57, "Te": -0.5}}, "run_times": ["r²SCAN+rVV10 relaxation, perturbation theory with a field and Allen–Feldman sums in our DFT code (98 atoms): 1,139 s on 16 vCPUs (AMD EPYC)."]}